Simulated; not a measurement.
{"formula": "CuTiF6", "space_group": "P-1", "property": "surface energy and band edges", "of": {"face": "(0 1 0)", "termination": "F, with 2 F at 1.29 Å beneath it as cut"}, "method": {"name": "r²SCAN on a slab, with HSE06 for the band edges that are marked so", "program": "dft", "known_error": "Magnets with a gap are untested, and on ten faces of other crystals ionisation energies were on average 0.8 eV too low in r²SCAN and 0.4 eV off in HSE06, and up to 1.7 and 1.1 too low."}, "notes": ["The slab was started in the crystal's magnetic order, and no other was tried at the face.", "The moments are sizes, for each element's outermost atoms, however deep those lie. Each is within a sphere whose radius is about 0.4 of its atom's shortest bond, so a change in that bond at the face changes the value by that alone.", "The cut breaks 7.6 Cu–F (2.21 Å) bonds per nm², for the two new faces together.", "The slab's atoms weren't shaken in DFT, so any distortion that orders the orbitals at the face may have been missed. In our tests with a U on six faces whose ions have a choice of orbitals, shaking lowered two surface energies, by 12 and 23%.", "The slab is bare and stoichiometric. A learned potential (PET-OMat) chose its cut and starting positions, from which r²SCAN relaxed it, with its middle held. A reconstruction may have been missed.", "The remaining notes are on the crystal's structure and ground state.", "r²SCAN can choose the wrong magnetic order, or give one to a crystal that really has none."], "caution": "The crystal's structure or ground state is in some doubt; see the notes after the results.", "values": {"surface_energy_J_per_m2": 0.21, "ionisation_energy_eV": 8.13, "electron_affinity_eV": 6.96, "ionisation_energy_hse06_eV": 10.12, "electron_affinity_hse06_eV": 5.56, "gap_at_face_eV": 1.17, "tensile_surface_stress_averaged_over_directions_N_per_m": 0.2, "outer_atoms_move_out_from_slab_middle_A": {"F": -0.01}, "moment_within_spheres_of_topmost_atoms_μB": {"Cu": 0.79}, "their_moment_within_spheres_in_the_crystal_μB": {"Cu": 0.8}}, "structure": {"cell": {"a": 4.99, "b": 5.098, "c": 5.292, "alpha": 62.46, "beta": 89.75, "gamma": 61.79}, "sites": [["Cu", "1a", 0, 0, 0], ["Ti", "1f", 0.5, 0, 0.5], ["F", "2i", 0.1445, 0.1122, 0.2495], ["F", "2i", 0.2476, 0.1194, 0.7429], ["F", "2i", 0.3985, 0.4529, 0.2724]], "relaxed_in": "r²SCAN", "starting_structure": "a calculated one from the Materials Project", "slab": {"atoms": 80, "thickness_A": 19.2, "surface_cell": {"a": 5.29, "b": 9.98, "gamma": 90.2}}}, "ground_state": {"method": "r²SCAN", "program": "dft", "energy_above_hull_meV_per_atom": 0, "magnetic_order": "antiferromagnetic"}, "notes_on_the_results": {"notes": ["The remaining notes are on the crystal's structure and ground state.", "Learned potentials relaxed some other structures of this formula and put them higher, and DFT didn't calculate them, so one may still be lower.", "Without a U, the gap in r²SCAN of a compound with moments on an open d shell can be several times too narrow."]}, "run_times": {"this_property": ["The learned potential PET-OMat, first guess at the structure, which DFT may not use (16 atoms): 13 s on 4 vCPUs (AMD EPYC).", "The learned potential PET-OMat, screening and relaxations of candidate slabs, 4 runs: from 3.0 min (at most 96 atoms, 1 face) to 8.2 min (at most 96 atoms, 12 faces) on 16 vCPUs (AMD EPYC), summing to 20 min.", "r²SCAN relaxation in a fixed cell, 6 runs (spin-polarised, cell with vacuum): from 62 s (48 atoms, 8 k-points, 5 steps) to 5.2 min (160 atoms, 4 k-points, 7 steps) on 16 vCPUs (AMD EPYC), summing to 12 min.", "r²SCAN single point, 12 runs (spin-polarised): from 11 s (16 atoms, 84 k-points) to 2.1 min (160 atoms, 4 k-points, cell with vacuum) on 16 vCPUs (AMD EPYC), summing to 9.6 min.", "r²SCAN single point with band energies, 3 runs (spin-polarised, cell with vacuum): from 2.3 min (80 atoms, 12 k-points, bands at 22 k-points) to 5.8 min (160 atoms, 4 k-points, bands at 14 k-points) on 16 vCPUs (AMD EPYC), summing to 10 min.", "r²SCAN single point with band energies (16 atoms, 40 k-points, bands at 1 k-point, spin-polarised): 16 s on 4 vCPUs (AMD EPYC).", "HSE06 single point with band energies (16 atoms, 40 k-points, bands at 4 k-points, spin-polarised): 49 s on 16 vCPUs (AMD EPYC).", "HSE06 single point, 3 runs (spin-polarised, cell with vacuum): from 3.0 min (48 atoms, 6 k-points) to 8.9 min (96 atoms, 4 k-points) on 16 vCPUs (AMD EPYC), summing to 15 min.", "Together these used 18 vCPU-hours.", "These runs were for 3 cuts of its faces together."]}}